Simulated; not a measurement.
{"formula": "ZnIn2CrF6", "space_group": "I4/mmm", "property": "band gap", "method": {"name": "HSE06, without phonons or spin–orbit coupling", "program": "dft", "known_error": "In our tests on 44 magnetic insulators of 3d metals, HSE06 missed the measured gap, mostly an edge of absorption, by 0.7 eV on average, and was usually too wide."}, "notes": ["The least direct gap is taken within one spin.", "Excitations within a partly filled d shell can absorb light far below this gap.", "HSE06 with spin–orbit coupling isn't set up here for magnets.", "Spin–orbit coupling, which is left out, may change this gap.", "Coordinates of k are in the reciprocal axes of the conventional cell.", "The remaining notes are on the crystal's structure and ground state.", "r²SCAN+U can choose the wrong magnetic order, or give one to a crystal that really has none."], "caution": "The crystal's structure or ground state is in some doubt; see the notes after the results.", "values": {"band_gap_eV": 2.6, "gap_type": "between opposite spins", "valence_top_at": "Γ", "conduction_bottom_at": "zone-boundary point k = (0.5, 0.5, 0)", "least_direct_gap_eV": 3.09, "least_direct_gap_at": "zone-boundary point k = (0.5, 0.5, 0)", "band_gap_with_spin_orbit_eV": null, "sizes_of_the_largest_moments_within_atomic_spheres_μB": {"Cr": 3.12}}, "structure": {"cell": {"a": 5.75, "c": 8.913}, "sites": [["Zn", "2a", 0, 0, 0], ["In", "4d", 0, 0.5, 0.25], ["Cr", "2b", 0, 0, 0.5], ["F", "4e", 0, 0, 0.222], ["F", "8h", 0.2554, 0.2554, 0]], "relaxed_in": "r²SCAN+U (U = 1 eV on Cr)", "starting_structure": "a calculated one from the Alexandria database"}, "ground_state": {"method": "r²SCAN+U", "program": "dft", "energy_above_hull_meV_per_atom": 99, "band_gap_eV": 1.47, "magnetic_order": "ferromagnetic", "kind_of_order_is_decided_in_this_method": false}, "notes_on_the_results": {"notes": ["The valence top is in the majority spin, and the conduction bottom in the other.", "The remaining notes are on the crystal's structure and ground state.", "The magnetic order is undecided, since the lowest states are too close to rank with confidence.", "The gap depends on the order: in r²SCAN+U and on the same k-points, another state, with opposed spins and no net moment, has a gap that is 0.15 eV wider."]}, "run_times": {"this_property": ["HSE06 single point with band energies (10 atoms, 75 k-points, bands at 4 k-points, spin-polarised): 60 s on 16 vCPUs (AMD EPYC)."]}}